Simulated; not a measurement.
{"material": "amorphous SiO₂/largely crystalline HfO₂ with an oxide layer of 75% Zr and 25% P", "family": "dipole layers between amorphous silica and largely crystalline hafnia", "design": {"dopant": "P", "codopant": "Zr", "share": 75}, "added_cations_1e14_per_cm2": {"P": 1.81, "Zr": 5.44}, "method": "Learned potentials made this structure. NEP89 quenched the two films, and PET-MAD relaxed them, and then, with every mass set to 25 u, melted the middle of the stack at 5000 K, held it at 3200 K for 4.5 ps, cooled it to 1400 K in 9 ps and then to 100 K, and relaxed it. r²SCAN at 500 eV (PAW, Γ point, dipole correction) then relaxed it for up to 12 steps, towards 0.12 eV/Å. Atoms tagged 0 stayed where the potentials put them, and those tagged 2 moved as one body. The undoped stacks' and crystalline oxides' values were calculated beforehand in the DFT code, with the same PAW files. A threshold shift is the vacuum step of a blank, which is the same stack with a layer of HfO₂, less this stack's. In trials with P alone, no chain of bonds joined the silica to the hafnia in 3 of 16 cells. The shift of such a cell is that of two separate faces with the oxide between them, and not of a bonded gate stack.", "check_against_measurements": "This method missed its check: for six elements, differences between mean shifts were 0.32 V off, where 0.25 was allowed and predicting no change gives 0.44. That supports a large change's direction, and not its size. The other quantities are unchecked. No measured shift was compared for P. No measured shift was compared for Zr.", "limits": "There is no silicon channel, gate metal or fixed charge, and the layer was put at the interface by hand. The potentials have no explicit long-range electrostatics. PET-MAD's energies favour large dipoles more than r²SCAN's do, so it probably exaggerates differences between layers. The slab's free faces can set its gap. The melt's height is fixed by an assumed volume for each oxide, which the added thickness mostly repeats.", "note": "This is one small glass. Its step scatters from glass to glass by 0.6 to 1.2 V, depending on the layer, so only the mean of many is a prediction. A state's shares are as the DFT code divides it among the atoms, and another division would give other shares.", "zero_of_the_shifts": "The blank only adds HfO₂ to HfO₂, which should shift nothing, yet its vacuum step lies 0.26 ± 0.05 V from that of the stack with no layer, for an unknown cause. So the zero of these shifts is unsure by about that much, and those from the blank were mostly more negative than the measured ones. This layer's mean shift is negative from the blank and positive from the stack with no layer, so the calculation doesn't show which way it moves a threshold.", "threshold_shift_of_all_cells_V": {"mean": -0.114, "standard_error": 0.075, "cells": 125, "mean_from_the_stack_with_no_layer": 0.138}, "r2SCAN": {"vacuum_step_hafnia_less_silica_eV": -0.89, "slab_gap_eV": 3.804, "highest_filled_state_shares": {"Si": 0.0, "O": 0.95, "Hf": 0.05, "Zr": 0.0, "P": 0.0}, "lowest_empty_state_shares": {"Si": 0.0, "O": 0.36, "Hf": 0.26, "Zr": 0.38, "P": 0.01}, "threshold_shift_V": -1.027, "largest_force_left_eV_per_angstrom": 0.092, "dopants": {"P": {"effective_coordination_number": 3.99, "oxygen_bond_angstrom": 1.541, "share_of_its_oxygens_on_Si": 0.12, "share_of_its_oxygens_on_Hf": 0.62}, "Zr": {"effective_coordination_number": 5.0, "oxygen_bond_angstrom": 2.07, "share_of_its_oxygens_on_Si": 0.26, "share_of_its_oxygens_on_Hf": 0.7}}, "Si_O_Si_bridges": 44, "oxygens_on_one_Si": 9, "O_O_bonds": 0}, "structure_from_the_learned_potentials": {"cell_angstrom": [10.5, 10.5, 29.0], "elements": "Si Si O O Si O Si O O O O O Si O O O Si O O O O Si O O Si O O O O O Si O O O O O O Si O O Si O O O Si O O O O O O Si O Si O O O Si O Si Si O Si Si Si Si Si O Si O Si O O O O Hf O Hf O O Hf O O Hf Hf Hf O Hf Hf O Hf O O O O O O O O Hf Hf O O O Hf Hf O Hf O O O O O Hf O O Hf Hf O O O Hf O O O O O Hf O O O Hf Hf O O O O Hf Hf Hf O O O O Zr O O P O O O O Zr O O Zr O O O O O O O Zr O Zr O Zr P", "tags": "1110110010101001010011110011100110001110111001110010000001111010000001102221222211111211211112222121222122122211211222111121112111222122112121211111111111111111111111111", "positions_angstrom": [[10.37, 7.494, 11.353], [8.241, 4.165, 12.375], [9.674, 7.396, 9.867], [8.092, 8.083, 7.55], [0.193, 2.762, 8.856], [5.534, 9.979, 10.133], [3.524, 4.917, 7.575], [3.116, 3.634, 6.631], [1.682, 0.251, 12.931], [4.098, 6.416, 5.084], [4.561, 3.265, 11.331], [0.769, 2.7, 5.654], [2.314, 1.814, 13.099], [2.774, 8.664, 6.054], [2.64, 6.227, 7.216], [7.449, 1.376, 9.632], [5.498, 5.743, 5.716], [0.347, 4.0, 9.948], [1.29, 6.825, 5.128], [4.812, 10.078, 5.648], [2.931, 10.367, 10.644], [4.82, 3.535, 9.778], [0.472, 6.257, 12.26], [1.615, 2.197, 14.549], [6.309, 0.128, 5.842], [5.06, 5.32, 7.222], [6.443, 7.594, 16.006], [3.321, 8.6, 12.62], [3.597, 4.401, 9.115], [6.863, 2.955, 7.285], [2.055, 2.389, 6.611], [5.105, 2.14, 8.949], [3.88, 1.894, 13.144], [10.346, 6.828, 7.469], [1.585, 2.335, 8.169], [8.13, 5.674, 8.563], [7.853, 9.884, 11.276], [6.747, 0.423, 10.754], [6.098, 1.15, 12.008], [6.619, 6.899, 5.66], [0.168, 2.911, 11.182], [10.33, 1.709, 10.08], [6.524, 6.799, 10.507], [3.594, 10.123, 8.083], [2.75, 7.057, 5.823], [8.365, 5.038, 11.026], [6.208, 4.334, 9.628], [4.007, 8.089, 10.002], [6.418, 1.572, 5.082], [9.166, 7.465, 5.228], [6.764, 3.578, 12.42], [3.431, 10.082, 6.476], [10.021, 4.987, 5.717], [7.791, 7.989, 5.942], [2.642, 0.963, 6.112], [6.151, 4.342, 5.108], [6.517, 0.387, 7.427], [2.215, 9.557, 11.869], [9.224, 7.974, 12.385], [3.97, 9.652, 9.594], [5.407, 2.515, 12.574], [9.66, 3.036, 7.638], [7.269, 5.472, 9.928], [9.029, 7.041, 8.389], [10.364, 6.546, 5.858], [6.956, 3.012, 5.652], [6.589, 1.735, 8.312], [8.534, 3.008, 5.255], [9.867, 3.431, 6.063], [8.569, 5.199, 13.61], [8.232, 9.198, 12.705], [7.341, 9.453, 5.389], [5.793, 7.414, 23.911], [8.185, 9.163, 21.904], [2.986, 0.414, 23.859], [0.044, 6.179, 14.274], [5.464, 2.164, 22.1], [9.602, 0.41, 22.389], [5.793, 0.414, 23.912], [2.936, 9.165, 21.902], [8.688, 7.133, 17.091], [1.401, 2.307, 17.47], [2.926, 4.346, 17.832], [2.338, 2.722, 19.335], [8.882, 3.772, 16.641], [6.937, 9.163, 23.489], [9.354, 7.487, 20.221], [8.202, 2.33, 19.825], [4.351, 7.414, 22.385], [9.49, 3.087, 12.29], [3.131, 5.787, 19.536], [3.698, 7.92, 15.804], [4.142, 0.042, 20.204], [5.464, 5.663, 22.099], [2.935, 2.165, 21.902], [0.544, 0.411, 23.915], [2.935, 5.667, 21.902], [9.215, 0.445, 20.138], [8.234, 3.915, 23.863], [1.669, 8.418, 16.64], [1.689, 5.661, 23.49], [5.793, 3.915, 23.913], [0.214, 9.162, 22.102], [0.092, 4.556, 15.748], [6.938, 5.663, 23.49], [1.688, 2.162, 23.49], [5.015, 6.66, 13.124], [6.938, 2.163, 23.49], [0.543, 3.912, 23.918], [2.984, 3.914, 23.858], [7.1, 7.89, 18.485], [5.066, 5.787, 18.2], [8.185, 2.165, 21.905], [5.153, 3.791, 18.165], [4.171, 7.463, 20.267], [2.985, 7.414, 23.861], [9.601, 7.412, 22.39], [4.352, 3.915, 22.385], [1.25, 1.177, 19.771], [9.415, 3.876, 20.335], [6.731, 3.432, 19.228], [10.295, 5.673, 19.801], [0.213, 5.662, 22.103], [5.73, 4.871, 14.782], [1.295, 7.794, 14.607], [9.299, 5.366, 18.128], [0.213, 2.162, 22.105], [5.185, 7.697, 17.545], [4.074, 3.945, 20.055], [1.642, 9.639, 18.31], [0.545, 7.412, 23.914], [1.69, 9.16, 23.489], [9.601, 3.911, 22.391], [6.61, 3.236, 16.544], [8.234, 7.414, 23.864], [8.234, 0.412, 23.862], [0.235, 7.245, 17.117], [8.216, 9.111, 19.684], [4.353, 0.415, 22.387], [0.114, 0.594, 18.231], [5.463, 9.165, 22.099], [9.269, 9.417, 18.059], [8.185, 5.666, 21.905], [0.545, 10.279, 16.154], [3.228, 7.062, 14.126], [1.439, 4.443, 19.825], [8.967, 10.245, 13.68], [5.642, 3.456, 15.335], [6.863, 8.402, 13.15], [1.553, 2.696, 11.975], [3.039, 7.512, 18.096], [2.246, 5.338, 14.63], [7.022, 6.513, 14.451], [0.989, 8.685, 11.302], [7.852, 5.472, 16.196], [5.327, 7.894, 11.577], [1.482, 7.043, 20.017], [4.478, 1.733, 18.484], [6.568, 0.468, 19.431], [9.197, 2.249, 18.071], [4.265, 3.314, 16.037], [4.88, 9.738, 18.011], [5.876, 2.403, 14.278], [2.586, 8.747, 19.841], [9.26, 2.206, 15.391], [2.025, 3.737, 16.044], [9.007, 7.329, 15.053], [10.339, 0.818, 14.647], [5.073, 0.387, 19.017]]}, "structure_after_r2SCAN": {"cell_angstrom": [10.5, 10.5, 29.0], "elements": "Si Si O O Si O Si O O O O O Si O O O Si O O O O Si O O Si O O O O O Si O O O O O O Si O O Si O O O Si O O O O O O Si O Si O O O Si O Si Si O Si Si Si Si Si O Si O Si O O O O Hf O Hf O O Hf O O Hf Hf Hf O Hf Hf O Hf O O O O O O O O Hf Hf O O O Hf Hf O Hf O O O O O Hf O O Hf Hf O O O Hf O O O O O Hf O O O Hf Hf O O O O Hf Hf Hf O O O O Zr O O P O O O O Zr O O Zr O O O O O O O Zr O Zr O Zr P", "tags": "1110110010101001010011110011100110001110111001110010000001111010000001102221222211111211211112222121222122122211211222111121112111222122112121211111111111111111111111111", "positions_angstrom": [[10.289, 7.524, 11.346], [8.143, 4.135, 12.369], [9.586, 7.406, 9.876], [8.092, 8.083, 7.55], [0.199, 2.799, 8.85], [5.425, 9.92, 10.128], [3.524, 4.917, 7.575], [3.116, 3.634, 6.631], [1.434, 0.363, 12.76], [4.098, 6.416, 5.084], [4.558, 3.218, 11.309], [0.769, 2.7, 5.654], [2.161, 1.858, 13.003], [2.774, 8.664, 6.054], [2.64, 6.227, 7.216], [7.384, 1.354, 9.661], [5.498, 5.743, 5.716], [0.325, 4.088, 9.888], [1.29, 6.825, 5.128], [4.812, 10.078, 5.648], [2.796, 10.428, 10.542], [4.794, 3.488, 9.752], [0.417, 6.328, 12.26], [1.359, 2.272, 14.391], [6.309, 0.128, 5.842], [5.06, 5.32, 7.222], [5.818, 7.598, 15.759], [3.12, 8.717, 12.495], [3.583, 4.391, 9.113], [6.863, 2.955, 7.285], [2.055, 2.389, 6.611], [5.068, 2.105, 8.905], [3.724, 1.774, 13.019], [10.346, 6.828, 7.469], [1.585, 2.335, 8.169], [8.13, 5.674, 8.563], [7.794, 9.78, 11.135], [6.667, 0.346, 10.725], [6.009, 1.01, 12.015], [6.619, 6.899, 5.66], [0.141, 3.046, 11.157], [10.302, 1.8, 10.1], [6.397, 6.715, 10.459], [3.594, 10.123, 8.083], [2.75, 7.057, 5.823], [8.279, 4.938, 10.98], [6.189, 4.261, 9.569], [3.833, 8.085, 9.906], [6.418, 1.572, 5.082], [9.166, 7.465, 5.228], [6.759, 3.374, 12.447], [3.431, 10.082, 6.476], [10.021, 4.987, 5.717], [7.791, 7.989, 5.942], [2.642, 0.963, 6.112], [6.151, 4.342, 5.108], [6.517, 0.387, 7.427], [2.022, 9.666, 11.759], [9.125, 7.943, 12.418], [3.865, 9.662, 9.58], [5.317, 2.392, 12.553], [9.66, 3.036, 7.638], [7.214, 5.431, 9.881], [9.029, 7.041, 8.389], [10.364, 6.546, 5.858], [6.956, 3.012, 5.652], [6.589, 1.735, 8.312], [8.534, 3.008, 5.255], [9.867, 3.431, 6.063], [8.315, 5.284, 13.518], [8.041, 9.135, 12.611], [7.341, 9.453, 5.389], [4.998, 7.491, 23.672], [7.391, 9.24, 21.665], [2.191, 0.49, 23.62], [-0.409, 6.444, 14.262], [4.669, 2.24, 21.862], [8.808, 0.486, 22.151], [4.998, 0.491, 23.673], [2.141, 9.241, 21.663], [8.157, 7.329, 16.857], [0.754, 2.408, 17.257], [2.356, 4.391, 17.626], [1.677, 2.776, 19.116], [8.423, 3.914, 16.437], [6.142, 9.24, 23.25], [8.631, 7.554, 20.0], [7.51, 2.39, 19.583], [3.556, 7.49, 22.146], [9.496, 3.151, 12.322], [2.434, 5.86, 19.284], [3.188, 8.08, 15.579], [3.402, 0.123, 19.954], [4.669, 5.74, 21.86], [2.14, 2.241, 21.664], [-0.251, 0.487, 23.676], [2.14, 5.743, 21.664], [8.497, 0.496, 19.873], [7.439, 3.991, 23.625], [1.184, 8.578, 16.332], [0.894, 5.737, 23.251], [4.998, 3.991, 23.674], [-0.581, 9.239, 21.863], [-0.366, 4.681, 15.569], [6.143, 5.739, 23.251], [0.894, 2.238, 23.251], [4.651, 6.695, 13.0], [6.143, 2.239, 23.251], [-0.252, 3.988, 23.679], [2.189, 3.99, 23.619], [6.426, 8.024, 18.225], [4.424, 5.887, 18.001], [7.39, 2.241, 21.666], [4.526, 3.891, 17.983], [3.434, 7.534, 20.046], [2.19, 7.49, 23.622], [8.806, 7.488, 22.151], [3.557, 3.991, 22.147], [0.556, 1.231, 19.516], [8.688, 3.959, 20.088], [6.005, 3.484, 19.14], [9.63, 5.742, 19.633], [-0.582, 5.738, 21.864], [5.336, 4.813, 14.497], [0.925, 8.055, 14.294], [8.825, 5.575, 17.869], [-0.582, 2.238, 21.866], [4.559, 7.776, 17.3], [3.369, 4.039, 19.866], [0.966, 9.7, 18.052], [-0.25, 7.488, 23.676], [0.895, 9.237, 23.25], [8.806, 3.988, 22.152], [6.129, 3.377, 16.473], [7.439, 7.49, 23.625], [7.44, 0.489, 23.623], [-0.257, 7.297, 16.482], [7.539, 9.179, 19.442], [3.558, 0.492, 22.148], [-0.518, 0.698, 17.946], [4.668, 9.241, 21.86], [8.67, 9.365, 17.796], [7.39, 5.742, 21.666], [0.021, 10.456, 15.905], [2.783, 7.159, 13.906], [0.757, 4.507, 19.55], [8.638, 10.292, 13.548], [5.227, 3.484, 15.21], [6.626, 8.367, 12.934], [1.56, 2.856, 11.882], [2.389, 7.594, 17.833], [1.83, 5.51, 14.616], [6.544, 6.534, 14.28], [0.804, 8.787, 11.198], [7.373, 5.577, 15.982], [5.127, 7.836, 11.448], [0.767, 7.117, 19.715], [3.776, 1.825, 18.26], [5.844, 0.538, 19.193], [8.543, 2.348, 17.841], [3.814, 3.39, 15.838], [4.158, 9.824, 17.766], [5.596, 2.351, 14.273], [1.89, 8.828, 19.586], [8.833, 2.371, 15.155], [1.52, 3.848, 15.837], [8.388, 7.537, 14.854], [9.943, 1.033, 14.375], [4.355, 0.465, 18.776]]}, "run_times": ["melt and quench of 2 cells with the learned potential PET-MAD, 64 runs (169 atoms): 2,249 to 5,240 s each on 4 vCPUs (AMD EPYC, Intel Xeon).", "r²SCAN relaxation, 126 runs (169 atoms): 118 to 813 s each on 16 vCPUs (AMD EPYC, Intel Xeon).", "HSE06 single point, 3 runs (169 atoms): 500 to 731 s each on 16 vCPUs (AMD EPYC)."]}